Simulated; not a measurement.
{"formula": "C3H5KN4O3S", "space_group": "P2_1/c", "property": "band gap", "method": {"name": "HSE06, without phonons or spin–orbit coupling, but for the values that name the coupling", "program": "dft", "known_error": "In our tests on crystals other than halides to which it gave 4 to 6 eV, HSE06 missed 14 measured band gaps by 0.4 eV on average, nearly always too narrow, and 28 edges of absorption by as much, either way."}, "structure": {"cell": {"a": 10.123, "b": 9.529, "c": 8.138, "beta": 108.74}, "sites": [["K", "4e", 0.0731, 0.2234, 0.0244], ["C", "4e", 0.2562, 0.0065, 0.4172], ["C", "4e", 0.3499, 0.5754, 0.3658], ["C", "4e", 0.3791, 0.6187, 0.2012], ["O", "4e", 0.1088, 0.0447, 0.7234], ["O", "4e", 0.1121, 0.7074, 0.2783], ["O", "4e", 0.1644, 0.544, 0.5195], ["N", "4e", 0.2658, 0.1335, 0.3572], ["N", "4e", 0.3511, 0.5049, 0.075], ["N", "4e", 0.3689, 0.199, 0.4827], ["N", "4e", 0.4212, 0.1166, 0.6139], ["H", "4e", 0.1859, 0.5766, 0.8524], ["H", "4e", 0.3142, 0.7077, 0.1395], ["H", "4e", 0.3908, 0.029, 0.9087], ["H", "4e", 0.3988, 0.6509, 0.468], ["H", "4e", 0.4884, 0.6483, 0.2322], ["S", "4e", 0.1693, 0.5693, 0.3444]], "relaxed_in": "r²SCAN+rVV10", "starting_structure": "a measured one from the Crystallography Open Database"}, "values": {"band_gap_eV": 5.92, "gap_type": "direct", "valence_top_at": "Γ", "conduction_bottom_at": "Γ", "least_direct_gap_eV": 5.92, "band_gap_with_spin_orbit_eV": 5.92}, "ground_state": {"method": "r²SCAN+rVV10", "program": "dft", "energy_above_hull_meV_per_atom": 245, "band_gap_eV": 4.53, "magnetic_order": "none"}, "notes_on_the_results": {"notes": ["Spin–orbit coupling doesn't change the gap in r²SCAN on this structure, and so is taken not to change HSE06's.", "The remaining notes are on the crystal's structure and ground state.", "Its volume ends 6% smaller than in the measured structure from which it began. The calculation leaves out thermal and zero-point expansion."]}, "run_times": {"this_property": ["HSE06 single point with band energies (68 atoms, 12 k-points, bands at 6 k-points): 38 s on 32 vCPUs (AMD EPYC).", "r²SCAN single point, 2 runs (68 atoms): 9 s (16 k-points) and 20 s (60 k-points) on 16 vCPUs (AMD EPYC).", "r²SCAN single point with band energies, 2 runs (68 atoms, 16 k-points): 14 s (bands at 5 k-points) and 34 s (bands at 62 k-points) on 16 vCPUs (AMD EPYC).", "r²SCAN+SOC single point with band energies (68 atoms, 16 k-points, with a search for the band edges over many further k-points): 37 s on 16 vCPUs (AMD EPYC).", "Together these used 51 vCPU-minutes.", "Of these, the runs added for a study of the band edges with spin–orbit coupling (methods run: r²SCAN, r²SCAN+SOC) used 30 vCPU-minutes.", "A calculation may also rest on runs that weren't added for it."]}}